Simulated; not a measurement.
{"formula": "La3Mg4Si4", "space_group": "Immm", "property": "electric field gradients and quadrupole couplings", "method": {"name": "r²SCAN", "program": "dft", "known_error": "In our tests on 74 crystals, 83 quadrupole couplings of various elements lay typically 10% from the measured ones, and within 25% four times in five, though small ones can be far off."}, "notes": ["The gradients are for atoms at rest. Vzz is the tensor's principal value of largest size. A coupling is the size of eQVzz/h, for the isotope's tabulated quadrupole moment Q (Stone, IAEA, INDC(NDS)-0833, 2021). A site's number counts its element's sites in the structure's order."], "caution": "Some of these results are doubtful; see the notes after them.", "structure": {"cell": {"a": 4.377, "b": 4.457, "c": 26.579}, "sites": [["La", "2a", 0, 0, 0], ["La", "4j", 0.5, 0, 0.3586], ["Mg", "4i", 0, 0, 0.2502], ["Mg", "4j", 0.5, 0, 0.0929], ["Si", "4i", 0, 0, 0.4557], ["Si", "4j", 0.5, 0, 0.1895]], "relaxed_in": "r²SCAN", "starting_structure": "a calculated one from the Open Quantum Materials Database"}, "values": {"sites": {"La1": {"Vzz_1e21_V_per_m2": 2.78, "asymmetry": 0.04, "Vzz_axis": "along a", "isotope": "139La", "quadrupole_coupling_size_MHz": 13.8, "highest_NQR_line_MHz": 2.96}, "La2": {"Vzz_1e21_V_per_m2": 4.23, "asymmetry": 0.82, "Vzz_axis": "along c", "isotope": "139La", "quadrupole_coupling_size_MHz": 21.1, "highest_NQR_line_MHz": 4.19}, "Mg1": {"Vzz_1e21_V_per_m2": -0.3, "asymmetry": 0.54, "isotope": "25Mg", "quadrupole_coupling_size_MHz": 1.45, "highest_NQR_line_MHz": 0.414}, "Mg2": {"Vzz_1e21_V_per_m2": 0.97, "asymmetry": 0.01, "isotope": "25Mg", "quadrupole_coupling_size_MHz": 4.66, "highest_NQR_line_MHz": 1.4}, "Si1": {"Vzz_1e21_V_per_m2": 1.74, "asymmetry": 0.39}, "Si2": {"Vzz_1e21_V_per_m2": 0.8, "asymmetry": 0.48}}}, "ground_state": {"method": "r²SCAN", "program": "dft", "energy_above_hull_meV_per_atom": 41, "magnetic_order": "none"}, "notes_on_the_results": {"notes": ["At Mg1, Mg2, Si1 and Si2, a coarser mesh of k-points may change the gradient by up to a quarter, or by 0.04 × 10²¹ V/m² where it is small.", "Where the asymmetry is near 1, Vzz's sign and axis say little."]}, "run_times": {"this_property": ["r²SCAN single point with electric field gradients, 2 runs (11 atoms): 7 s (400 k-points) and 13 s (768 k-points) on 16 vCPUs (AMD EPYC)."]}}